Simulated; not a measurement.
{"formula": "Zr2PTe2", "space_group": "R-3m", "property": "relaxed structure and formation energy", "method": {"name": "r²SCAN+rVV10", "program": "dft", "known_error": "On layered crystals in our tests, it missed measured formation enthalpies by 0.08 eV per atom and volumes by 1.9% on average. Its competing phases and elements may have used one too. Put on one zero, their energies agreed within 0.13 meV per atom in nine of ten, but about one magnetic run in fifty ended in another state."}, "notes": ["A learned potential took the relaxation's first steps, and DFT finished it. No distortion of lower symmetry was looked for, except any that an order of spins or orbitals brings, so the crystal may be unstable against one.", "The values with spin–orbit coupling rest on a further run, with no atom moved. All the others leave it out.", "The hull is built from a list of measured and predicted phases of these elements, in the same method. Most of those were relaxed by a learned potential and then loosely by DFT, which in a few left the potential's cell as it was.", "In our tests the cohesive energies of 22 transition metals missed by 0.4 eV per atom on average, and a compound carries its elements' errors in proportion.", "The states at the Fermi level are averaged over about 0.1 eV.", "Our list of phases has no other structure of this formula, so none was compared."], "values": {"formation_energy_eV_per_atom": -1.288, "energy_above_hull_meV_per_atom": 0, "cohesive_energy_eV_per_atom": 5.39, "band_gap_eV": 0.0, "states_at_fermi_level_per_eV_per_atom": 0.34, "unenhanced_sommerfeld_coefficient_mJ_per_K2_per_mol_of_atoms": 0.79, "density_g_per_cm3": 6.19, "volume_Å3_per_atom": 25.16, "magnetic_order": "none", "formation_energy_with_spin_orbit_eV_per_atom": -1.286, "band_gap_with_spin_orbit_eV": 0.0, "states_at_fermi_level_with_spin_orbit_per_eV_per_atom": 0.35, "dimensions_of_bonding": 2, "is_polar": false, "nearest_neighbours_Å": {"Zr–P": 2.64, "Zr–Te": 2.9}, "neighbours": {"Zr": "3 P at 2.64 Å and 3 Te at 2.90 Å [ZrP₃Te₃ octahedron, angles 83 to 93°]", "P": "6 Zr at 2.64 Å", "Te": "3 Zr at 2.90 Å"}, "shortest_distances_of_other_pairs_Å": {"Zr–Zr": 3.64}, "lowest_mixture_of_other_formulas": [{"formula": "ZrTe2", "space_group": "P-3m1", "share_of_atoms": 0.6, "formation_energy_eV_per_atom": -1.057, "structure_is_from": "the Materials Project"}, {"formula": "ZrP", "space_group": "P6_3/mmc", "share_of_atoms": 0.4, "formation_energy_eV_per_atom": -1.574, "structure_is_from": "the Materials Project"}], "energy_above_that_mixture_meV_per_atom": -24}, "structure": {"cell": {"a": 3.835, "c": 29.634}, "sites": [["Zr", "6c", 0, 0, 0.3821], ["P", "3a", 0, 0, 0], ["Te", "6c", 0, 0, 0.2213]], "relaxed_in": "r²SCAN+rVV10", "before_relaxation": {"source": "a calculated one from the Materials Project", "space_group": "R-3m", "cell": {"a": 3.849, "c": 30.46}, "sites": [["Zr", "6c", 0, 0, 0.3808], ["P", "3a", 0, 0, 0], ["Te", "6c", 0, 0, 0.2241]]}}, "notes_on_the_results": {"notes": ["Through its 3 P and 3 Te, Zr shares edges with 9 Zr, and corners with 3 Zr (Zr–P–Zr 180°).", "The strongest bonds, judged by their lengths, form layers, and the shortest contact between those is Te–Te at 3.92 Å.", "The formation energy is relative to ω-Zr (lower in r²SCAN+rVV10 than its usual form), black P (measured enthalpies usually start from red P or else from white P, which lies higher) and trigonal Te.", "No lower state came from starting with parallel spins."]}, "run_times": {"relaxation_and_ground_state": ["r²SCAN+rVV10 single point, 4 runs (5 atoms): from 7 s (338 k-points, light settings) to 10 s (338 k-points, spin-polarised, light settings) on 4 vCPUs (AMD EPYC), summing to 36 s.", "r²SCAN+rVV10 relaxation, 2 runs (5 atoms): 9 s (432 k-points, 7 steps) and 11 s (784 k-points, 6 steps) on 16 vCPUs (AMD EPYC).", "r²SCAN+rVV10 single point with band energies (5 atoms, 432 k-points, bands at 208 k-points): 9 s on 16 vCPUs (AMD EPYC).", "r²SCAN+rVV10 single point with density of states (5 atoms, 169 k-points, 1,352-point k-mesh for the density of states): 11 s on 4 vCPUs (AMD EPYC).", "r²SCAN+rVV10+SOC single point with density of states (5 atoms, 169 k-points, 1,352-point k-mesh for the density of states): 11 s on 16 vCPUs (AMD EPYC).", "Together these used 14 vCPU-minutes."]}}